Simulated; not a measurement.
{"formula": "FeBO3", "space_group": "R-3c", "property": "the paramagnet's gap, local moments and mass enhancement, from its d electrons' repulsion", "method": {"name": "DFT+DMFT, starting from the crystal as relaxed in r²SCAN+U (U = 2.5 eV on Fe)", "program": "w2dynamics 1.1.5; Quantum ESPRESSO 7.5; TRIQS 4.0.2", "settings": {"double_counting": "following", "bands": "pbesol", "kelvin": 600, "anion_u": true}, "run_in": "PBEsol+DMFT at 600 K", "by_quantity": ["band gap: PBEsol+DMFT at 600 K, paramagnetic"], "in_general": "Dynamical mean-field theory solves open d shells' density–density repulsion by quantum Monte Carlo, without magnetic order, spin–orbit coupling or correlations between atoms. It starts from DFT, with a fixed U lowering anions' p levels. U is from linear response (±0.5 eV), and J 70% of the atom's. Gaps are mostly within 1 eV of measurement (Fe₂O₃'s is nearly doubled), γ within about threefold. Some Mott insulators stay metallic. This calculation starts from PBEsol's bands. In our tests its gaps on r²SCAN's and PBEsol's bands differed by up to about 0.8 eV, either way. On r²SCAN's its γ was lower in 9 of 10 metals, typically by 15%, and so further below measurement in 8. On r²SCAN's bands over a third of the high-spin oxides of Mn, Fe and Co didn't settle, and so got no values. On PBEsol's, the fluoride MnF₂'s gap is 2 to 4 eV too narrow. Quantum ESPRESSO gives the bands and U. TRIQS gives the orbitals and lattice sums, and w2dynamics the Monte Carlo, which TRIQS repeats. Our own scripts run the loop, fit the self-energy, and derive gaps, masses and γ.", "caveats": ["A broad band may give none, though it holds many states. The gap is found from a self-energy that is continued from imaginary frequencies, so gaps that differ by under about 0.4 eV may differ only by noise.", "Hund's coupling, the double counting and the use of a U on anions were chosen here to suit measured gaps, masses and heat capacities, perhaps including this crystal's."]}, "notes": ["DFT+DMFT of the paramagnet at 600 K, by w2dynamics and TRIQS on Quantum ESPRESSO's PBEsol bands without spin. The p levels are lowered by a fixed U, from linear response in other compounds: 8 eV on O. The d shells have U from linear response and J at 70% of the free atom's: 7.3 and 0.82 eV for Fe."], "values": {"paramagnet's_state_by_DMFT_(insulator_semimetal_bad_metal_damped_metal_or_Fermi_liquid)": "insulator", "paramagnet's_gap_by_DMFT_in_eV": 4.7, "magnetic_ions'_share_of_the_states_at_the_poorer_edge_of_the_gap_by_DMFT_taken_as_0_if_there_is_no_gap_or_a_wide_band_sets_it_in_%": 37, "mass_enhancement_by_DMFT": null, "electronic_heat_capacity_coefficient_γ_by_DMFT_per_formula_unit_in_mJ/(mol_K²)": null, "paramagnet's_largest_lasting_local_moment_along_one_axis_by_DMFT_in_μB": 4.7, "largest_instantaneous_local_moment_along_one_axis_by_DMFT_in_μB": 4.76}, "structure": {"cell": {"a": 4.633, "c": 14.535}, "sites": [["Fe", "6b", 0, 0, 0], ["B", "6a", 0, 0, 0.25], ["O", "18e", 0.2972, 0, 0.25]], "relaxed_in": "r²SCAN+U (U = 2.5 eV on Fe)", "starting_structure": "a measured one from the Crystallography Open Database"}, "notes_on_the_results": {"notes": ["The paramagnet is an insulator, with a gap of 4.7 eV, where the bands have none. In their nearest 0.5 eV, the main bodies of states are 37% Fe d on the filled side and 97% Fe d on the empty one.", "Fe's d shell holds 5.25 electrons with its share of the bonds (6.11 in the bands), and that number fluctuates by ±0.47. Electrons in each orbital, lowest level first (x lies along a, and z at right angles to a and b): t₂g 1.02 × 2; t₂g (dz²) 1.02; eg 1.10 × 2.", "Fe's moment is 4.76 μB at any instant, as a root mean square along one axis, and 4.74 μB of that lasts rather than being screened. Its d states peak at about −5.1, −2.7 and +2.5 eV from the middle of the gap. Peaks that lie over 1 eV away are rough, and may merge. A broad band may give none, though it holds many states. The gap is found from a self-energy that is continued from imaginary frequencies, so gaps that differ by under about 0.4 eV may differ only by noise."]}, "run_times": {"this_calculation": ["Quantum ESPRESSO, DFPT@PBEsol linear-response Hubbard U with its ground state (10 atoms, 1 perturbed atom, coarse k- and q-meshes): 4.7 min on 16 vCPUs (AMD EPYC)."]}}